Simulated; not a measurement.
{"formula": "V2Fe2Co2GeSi", "space_group": "P-4m2", "property": "magnetocrystalline anisotropy and orbital moments", "method": {"name": "r²SCAN with spin–orbit coupling, in the projected form, by second variation, summed by tetrahedra, without the spins' canting", "program": "dft", "known_error": "On 20 ferromagnetic metals in our tests, given their measured structures and orders, it had the measured easy direction for 16 and the anisotropy constant within a factor of two for 10, but another order can reverse its sign. r²SCAN has no unique form for spins that can tilt. On 60 random magnets with small cells, in the DFT code but with smearing, older PAW data and coarser k-meshes, the spin–orbit part in its multicollinear form, which we trust less, differed from the projected form's by a median of 21%, and had the other sign for 6."}, "notes": ["The anisotropy is for 0 K, and includes the dipolar energy. We haven't tested the orbital moments against measurements.", "An element's sites are numbered as they come in the structure.", "The remaining notes are on the crystal's structure and ground state.", "r²SCAN puts the magnetic metals Cr, Fe and Co too low in energy beside many of their compounds, so one that has been made can seem unstable, most of all where that element is among its competing phases.", "r²SCAN can give a metal moments that are too large, or that the real one lacks, and can choose the wrong order."], "caution": "Some of these results are doubtful; see the notes after them.", "structure": {"cell": {"a": 4.001, "c": 5.678}, "sites": [["V", "1a", 0, 0, 0], ["V", "1c", 0.5, 0.5, 0.5], ["Fe", "2g", 0, 0.5, 0.2547], ["Co", "2g", 0, 0.5, 0.7438], ["Ge", "1b", 0.5, 0.5, 0], ["Si", "1d", 0, 0, 0.5]], "relaxed_in": "r²SCAN", "starting_structure": "a calculated one from the Open Quantum Materials Database"}, "values": {"anisotropy_constant_MJ_per_m3": -0.0026, "anisotropy_energy_meV_per_magnetic_atom": -0.0004, "easy_plane_at_right_angles_to": "c", "direction_is_clear_of_the_k_point_error": false, "spin_magnetisation_T": 0.51, "orbital_moments_μB": {"spins along c": {"V1": 0.007, "V2": -0.008, "Co": 0.03}, "spins along a": {"V1": 0.007, "V2": -0.007, "Co": 0.03}}}, "ground_state": {"method": "r²SCAN", "program": "dft", "energy_above_hull_meV_per_atom": 88, "magnetic_order": "ferromagnetic"}, "notes_on_the_results": {"notes": ["Spin–orbit coupling is added to the collinear state by second variation. In r²SCAN the spin moments within atomic spheres are V2 −0.07, Fe 0.99, Co 1.24 μB. The magnetic atoms are taken to be those of Fe and Co.", "The spins come out lying in the plane at right angles to c. Along c they cost 0.0004 meV per magnetic atom more, so K = −0.0026 MJ/m³, to within about 0.0176 from the k-points and how they are summed. K is too near its error, so which direction is easier isn't settled.", "In meV per magnetic atom, the energy along a less that along c is made of −0.0005 from spin–orbit coupling in second variation with smearing, +0.0002 from removing the smearing and +0.0000 from the dipolar fields between the atoms (without a sample's shape). Half the change in each element's spin–orbit energy is V −0.0001, Fe +0.0003, Co +0.0001, Ge −0.0011, Si +0.0002. That splits what two elements cause together equally between them, and would add up to the first part if second order were exact.", "Orbital moments are means over a site's atoms, projected on orthogonalised (Löwdin) atomic orbitals, in second variation, and positive where parallel to the atom's spin.", "The anisotropy field 2|K|/M would be 0.0126 T, but no field, magnetic hardness or energy product is given as a value, since K's sign isn't settled.", "The elements' parts nearly cancel, so second variation may be far off a self-consistent result.", "The dipolar part is summed over the spin density of the run without spin–orbit coupling. It leaves out each atom's field on itself, taking an atom to be all the points that lie nearest to it.", "In its projected form, r²SCAN sees the spin density only along the direction that is being tested, so a tilt of the spins away from that direction has no exchange field. Symmetry lets the spins cant when they lie along some of these directions. The projected form leaves out the energy of that canting, which can exceed the whole anisotropy, and reverse its sign.", "The finest k-mesh has 4,536 points. The directions' energies are summed on it by tetrahedra, which have no smearing but converge more slowly with the k-mesh. The density, the spin and orbital moments and the elements' shares have a Gaussian smearing of 0.1 eV. The PAW data and the cutoff, of 561 eV, are the defaults of the DFT code."]}, "run_times": {"this_property": ["r²SCAN single point (8 atoms, 567 k-points, spin-polarised): 30 s on 4 vCPUs (Intel Xeon).", "NumPy and SciPy, dipolar sum over the spin density: 4 s on 4 vCPUs (Intel Xeon).", "r²SCAN single point with force-theorem magnetic anisotropy, continued from the converged state (8 atoms, 567 k-points, 4,536-point k-mesh for the non-self-consistent bands, spin-polarised): 5.2 min on 4 vCPUs (Intel Xeon).", "Together these used 23 vCPU-minutes."]}}